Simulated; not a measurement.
{"material": "amorphous Zr₀.₆La₀.₄O₁.₈ on 4H-SiC", "family": "amorphous insulators on GaN and silicon carbide", "design": {"channel": "4H-SiC", "host": "Zr", "guest": "La", "share": 0.4, "nitrogen": 0}, "what": "one periodic stack of partly crystallised Zr₀.₆La₀.₄O₁.₈ and 4H-SiC(0001), with two interfaces", "formula": "La12Zr18C120H24O66Si120", "method": "Quenched from the melt with the learned potential PET-MAD, and partly relaxed in r²SCAN with the channel's inner planes held. The barriers use this stack's line-up, HSE06 edges for the channel, and dielectric-dependent PBE0 edges for the vibrating glass. The channel is two mirrored halves, whose backs are capped with hydrogen and face each other across a gap.", "check_against_measurements": {"summary": "Barriers for holes were compared with 18 photoemission values from three groups, mostly of simple oxides on GaN. A change of insulator within one group's values was 0.63 eV off, against 1.03 eV for predicting no change, but among the metal oxides alone it was hardly better than predicting no change. Barriers for electrons failed the same check (1.6 eV off, no better than no change), and oxynitrides, the interface's own dipole and the other properties are unchecked.", "properties": {"barrier for holes": {"bar": "missed, with an error in a change of 0.63 eV, where 0.5 was allowed and predicting no change gives 1.03", "least_change_taken_as_resolved": "0.65 eV"}}, "failed": {"barrier for electrons": "an error in a change of 1.63 eV, against a bar of 0.50 and 1.60 for predicting no change"}}, "known_limit": "Against 12 measured cases on GaN and SiC, ten of this method's conduction edges were within about 0.8 eV, as often high as low. MgO's was about 3 eV too low, and that of an oxide of Al and Ti 1.5 eV too high. So a change in the barrier for electrons between insulators was no better than predicting none.", "caveats": ["By our own rule, a cell is partly crystallised if its cations' strongest Bragg peak is over half a perfect crystal's. Glassy ones have 0.15 to 0.4 of it, and some lie between.", "The hybrid's gaps of these glasses can miss those of real films by about 2 eV either way. Silica's is 9.9 eV against a measured 8.9 (Afanas'ev and Stesmans, 2000), and MgO's barriers on GaN are 2.3 eV for holes and 0.1 for electrons, against a measured 1.2 and 2.8 (Supardan and colleagues, 2019)."], "quench_ps": 13.8, "partly_crystallised": true, "strongest_bragg_peak_of_the_cations": 0.534, "barriers_ev": {"electrons": 0.061, "holes": 2.335}, "r2scan_gap_at_one_k_point_ev": 2.601, "largest_force_left_ev_angstrom": 0.047, "structure_from_learned_potential": {"lattice_angstrom": [[9.228, 5.328, 0.0], [-9.228, 5.328, 0.0], [0.0, 0.0, 44.096]], "sites_fractional": [["Si", 0.9963, 0.5022, 0.6233], ["Si", 0.1647, 0.8363, 0.6217], ["Si", 0.9997, 0.0024, 0.6209], ["Si", 0.1651, 0.3374, 0.6225], ["Si", 0.332, 0.6668, 0.6218], ["Si", 0.3308, 0.1683, 0.6213], ["Si", 0.5008, 0.5031, 0.6209], ["Si", 0.6662, 0.8354, 0.6219], ["Si", 0.5004, 0.0024, 0.6215], ["Si", 0.6657, 0.335, 0.6206], ["Si", 0.8345, 0.6737, 0.621], ["Si", 0.8341, 0.1693, 0.622], ["C", 0.1656, 0.6687, 0.6085], ["C", 0.3335, 0.0019, 0.6077], ["C", 0.1662, 0.1701, 0.6075], ["C", 0.3334, 0.5025, 0.6074], ["C", 0.4988, 0.8349, 0.6079], ["C", 0.4982, 0.3343, 0.6074], ["C", 0.6663, 0.6704, 0.6069], ["C", 0.8322, 0.0015, 0.6077], ["C", 0.6663, 0.1676, 0.6074], ["C", 0.8318, 0.503, 0.6075], ["C", 0.0019, 0.8373, 0.6066], ["C", 0.998, 0.3364, 0.6078], ["Si", 0.1662, 0.6667, 0.5649], ["Si", 0.3332, 0.0001, 0.5645], ["Si", 0.1666, 0.1675, 0.5646], ["Si", 0.3331, 0.5005, 0.5646], ["Si", 0.4997, 0.8334, 0.5646], ["Si", 0.4995, 0.3335, 0.5644], ["Si", 0.6666, 0.6675, 0.5643], ["Si", 0.8331, 0.0001, 0.5646], ["Si", 0.6668, 0.1667, 0.5644], ["Si", 0.8333, 0.5004, 0.5646], ["Si", 0.0005, 0.834, 0.5642], ["Si", 0.9995, 0.3339, 0.5649], ["C", 0.1667, 0.5, 0.5502], ["C", 0.3333, 0.8333, 0.5502], ["C", 0.1667, 1.0, 0.5502], ["C", 0.3333, 0.3333, 0.5502], ["C", 0.5, 0.6667, 0.5502], ["C", 0.5, 0.1667, 0.5502], ["C", 0.6667, 0.5, 0.5502], ["C", 0.8333, 0.8333, 0.5502], ["C", 0.6667, 1.0, 0.5502], ["C", 0.8333, 0.3333, 0.5502], ["C", 0.0, 0.6667, 0.5502], ["C", 0.0, 0.1667, 0.5502], ["Si", 0.1667, 0.5, 0.5073], ["Si", 0.3333, 0.8333, 0.5073], ["Si", 0.1667, 1.0, 0.5073], ["Si", 0.3333, 0.3333, 0.5073], ["Si", 0.5, 0.6667, 0.5073], ["Si", 0.5, 0.1667, 0.5073], ["Si", 0.6667, 0.5, 0.5073], ["Si", 0.8333, 0.8333, 0.5073], ["Si", 0.6667, 1.0, 0.5073], ["Si", 0.8333, 0.3333, 0.5073], ["Si", 0.0, 0.6667, 0.5073], ["Si", 0.0, 0.1667, 0.5073], ["C", 0.1667, 0.6667, 0.493], ["C", 0.3333, 0.0, 0.493], ["C", 0.1667, 0.1667, 0.493], ["C", 0.3333, 0.5, 0.493], ["C", 0.5, 0.8333, 0.493], ["C", 0.5, 0.3333, 0.493], ["C", 0.6667, 0.6667, 0.493], ["C", 0.8333, 0.0, 0.493], ["C", 0.6667, 0.1667, 0.493], ["C", 0.8333, 0.5, 0.493], ["C", 0.0, 0.8333, 0.493], ["C", 0.0, 0.3333, 0.493], ["Si", 0.1667, 0.6667, 0.4502], ["Si", 0.3333, 0.0, 0.4502], ["Si", 0.1667, 0.1667, 0.4502], ["Si", 0.3333, 0.5, 0.4502], ["Si", 0.5, 0.8333, 0.4502], ["Si", 0.5, 0.3333, 0.4502], ["Si", 0.6667, 0.6667, 0.4502], ["Si", 0.8333, 0.0, 0.4502], ["Si", 0.6667, 0.1667, 0.4502], ["Si", 0.8333, 0.5, 0.4502], ["Si", 0.0, 0.8333, 0.4502], ["Si", 0.0, 0.3333, 0.4502], ["C", 1.0, 0.5, 0.436], ["C", 0.1667, 0.8333, 0.436], ["C", 0.0, 0.0, 0.436], ["C", 0.1667, 0.3333, 0.436], ["C", 0.3333, 0.6667, 0.436], ["C", 0.3333, 0.1667, 0.436], ["C", 0.5, 0.5, 0.436], ["C", 0.6667, 0.8333, 0.436], ["C", 0.5, 1.0, 0.436], ["C", 0.6667, 0.3333, 0.436], ["C", 0.8333, 0.6667, 0.436], ["C", 0.8333, 0.1667, 0.436], ["Si", 1.0, 0.5, 0.3931], ["Si", 0.1667, 0.8333, 0.3931], ["Si", 0.0, 0.0, 0.3931], ["Si", 0.1667, 0.3333, 0.3931], ["Si", 0.3333, 0.6667, 0.3931], ["Si", 0.3333, 0.1667, 0.3931], ["Si", 0.5, 0.5, 0.3931], ["Si", 0.6667, 0.8333, 0.3931], ["Si", 0.5, 1.0, 0.3931], ["Si", 0.6667, 0.3333, 0.3931], ["Si", 0.8333, 0.6667, 0.3931], ["Si", 0.8333, 0.1667, 0.3931], ["C", 0.1667, 0.6667, 0.3788], ["C", 0.3333, 0.0, 0.3788], ["C", 0.1667, 0.1667, 0.3788], ["C", 0.3333, 0.5, 0.3788], ["C", 0.5, 0.8333, 0.3788], ["C", 0.5, 0.3333, 0.3788], ["C", 0.6667, 0.6667, 0.3788], ["C", 0.8333, 0.0, 0.3788], ["C", 0.6667, 0.1667, 0.3788], ["C", 0.8333, 0.5, 0.3788], ["C", 0.0, 0.8333, 0.3788], ["C", 0.0, 0.3333, 0.3788], ["H", 0.1667, 0.6667, 0.3545], ["H", 0.3333, 0.0, 0.3545], ["H", 0.1667, 0.1667, 0.3545], ["H", 0.3333, 0.5, 0.3545], ["H", 0.5, 0.8333, 0.3545], ["H", 0.5, 0.3333, 0.3545], ["H", 0.6667, 0.6667, 0.3545], ["H", 0.8333, 0.0, 0.3545], ["H", 0.6667, 0.1667, 0.3545], ["H", 0.8333, 0.5, 0.3545], ["H", 0.0, 0.8333, 0.3545], ["H", 0.0, 0.3333, 0.3545], ["Si", 0.9994, 0.5025, 0.9994], ["Si", 0.1637, 0.8375, 1.0], ["Si", 0.9976, 0.0027, 0.0009], ["Si", 0.1652, 0.3327, 0.9996], ["Si", 0.3371, 0.6684, 0.9991], ["Si", 0.3311, 0.1643, 0.0028], ["Si", 0.4962, 0.4917, 0.9996], ["Si", 0.6669, 0.8361, 0.9997], ["Si", 0.4976, 0.0005, 0.0006], ["Si", 0.6668, 0.3351, 0.9998], ["Si", 0.8327, 0.6711, 0.0002], ["Si", 0.832, 0.1694, 0.9987], ["C", 0.1674, 0.6691, 0.0126], ["C", 0.3312, 0.9979, 0.0152], ["C", 0.165, 0.168, 0.0148], ["C", 0.3326, 0.4993, 0.0134], ["C", 0.4999, 0.8349, 0.0142], ["C", 0.5005, 0.3313, 0.015], ["C", 0.6632, 0.6649, 0.0134], ["C", 0.832, 0.0039, 0.014], ["C", 0.6662, 0.1682, 0.0137], ["C", 0.8333, 0.5029, 0.0135], ["C", 0.998, 0.8355, 0.0147], ["C", 0.9988, 0.3351, 0.0134], ["Si", 0.1669, 0.6671, 0.0565], ["Si", 0.3329, 0.9991, 0.0576], ["Si", 0.1661, 0.1671, 0.0574], ["Si", 0.3333, 0.5, 0.0567], ["Si", 0.4999, 0.8335, 0.057], ["Si", 0.5006, 0.3334, 0.0575], ["Si", 0.6659, 0.6662, 0.0567], ["Si", 0.8329, 0.001, 0.0569], ["Si", 0.6668, 0.1669, 0.0569], ["Si", 0.8333, 0.5005, 0.0569], ["Si", 0.9996, 0.8336, 0.0573], ["Si", 0.9997, 0.3335, 0.0567], ["C", 0.1667, 0.5, 0.0713], ["C", 0.3333, 0.8333, 0.0713], ["C", 0.1667, 1.0, 0.0713], ["C", 0.3333, 0.3333, 0.0713], ["C", 0.5, 0.6667, 0.0713], ["C", 0.5, 0.1667, 0.0713], ["C", 0.6667, 0.5, 0.0713], ["C", 0.8333, 0.8333, 0.0713], ["C", 0.6667, 1.0, 0.0713], ["C", 0.8333, 0.3333, 0.0713], ["C", 0.0, 0.6667, 0.0713], ["C", 0.0, 0.1667, 0.0713], ["Si", 0.1667, 0.5, 0.1142], ["Si", 0.3333, 0.8333, 0.1142], ["Si", 0.1667, 1.0, 0.1142], ["Si", 0.3333, 0.3333, 0.1142], ["Si", 0.5, 0.6667, 0.1142], ["Si", 0.5, 0.1667, 0.1142], ["Si", 0.6667, 0.5, 0.1142], ["Si", 0.8333, 0.8333, 0.1142], ["Si", 0.6667, 1.0, 0.1142], ["Si", 0.8333, 0.3333, 0.1142], ["Si", 0.0, 0.6667, 0.1142], ["Si", 0.0, 0.1667, 0.1142], ["C", 0.1667, 0.6667, 0.1285], ["C", 0.3333, 0.0, 0.1285], ["C", 0.1667, 0.1667, 0.1285], ["C", 0.3333, 0.5, 0.1285], ["C", 0.5, 0.8333, 0.1285], ["C", 0.5, 0.3333, 0.1285], ["C", 0.6667, 0.6667, 0.1285], ["C", 0.8333, 0.0, 0.1285], ["C", 0.6667, 0.1667, 0.1285], ["C", 0.8333, 0.5, 0.1285], ["C", 0.0, 0.8333, 0.1285], ["C", 0.0, 0.3333, 0.1285], ["Si", 0.1667, 0.6667, 0.1713], ["Si", 0.3333, 0.0, 0.1713], ["Si", 0.1667, 0.1667, 0.1713], ["Si", 0.3333, 0.5, 0.1713], ["Si", 0.5, 0.8333, 0.1713], ["Si", 0.5, 0.3333, 0.1713], ["Si", 0.6667, 0.6667, 0.1713], ["Si", 0.8333, 0.0, 0.1713], ["Si", 0.6667, 0.1667, 0.1713], ["Si", 0.8333, 0.5, 0.1713], ["Si", 0.0, 0.8333, 0.1713], ["Si", 0.0, 0.3333, 0.1713], ["C", 1.0, 0.5, 0.1855], ["C", 0.1667, 0.8333, 0.1855], ["C", 0.0, 0.0, 0.1855], ["C", 0.1667, 0.3333, 0.1855], ["C", 0.3333, 0.6667, 0.1855], ["C", 0.3333, 0.1667, 0.1855], ["C", 0.5, 0.5, 0.1855], ["C", 0.6667, 0.8333, 0.1855], ["C", 0.5, 1.0, 0.1855], ["C", 0.6667, 0.3333, 0.1855], ["C", 0.8333, 0.6667, 0.1855], ["C", 0.8333, 0.1667, 0.1855], ["Si", 1.0, 0.5, 0.2284], ["Si", 0.1667, 0.8333, 0.2284], ["Si", 0.0, 0.0, 0.2284], ["Si", 0.1667, 0.3333, 0.2284], ["Si", 0.3333, 0.6667, 0.2284], ["Si", 0.3333, 0.1667, 0.2284], ["Si", 0.5, 0.5, 0.2284], ["Si", 0.6667, 0.8333, 0.2284], ["Si", 0.5, 1.0, 0.2284], ["Si", 0.6667, 0.3333, 0.2284], ["Si", 0.8333, 0.6667, 0.2284], ["Si", 0.8333, 0.1667, 0.2284], ["C", 0.1667, 0.6667, 0.2427], ["C", 0.3333, 0.0, 0.2427], ["C", 0.1667, 0.1667, 0.2427], ["C", 0.3333, 0.5, 0.2427], ["C", 0.5, 0.8333, 0.2427], ["C", 0.5, 0.3333, 0.2427], ["C", 0.6667, 0.6667, 0.2427], ["C", 0.8333, 0.0, 0.2427], ["C", 0.6667, 0.1667, 0.2427], ["C", 0.8333, 0.5, 0.2427], ["C", 0.0, 0.8333, 0.2427], ["C", 0.0, 0.3333, 0.2427], ["H", 0.1667, 0.6667, 0.267], ["H", 0.3333, 0.0, 0.267], ["H", 0.1667, 0.1667, 0.267], ["H", 0.3333, 0.5, 0.267], ["H", 0.5, 0.8333, 0.267], ["H", 0.5, 0.3333, 0.267], ["H", 0.6667, 0.6667, 0.267], ["H", 0.8333, 0.0, 0.267], ["H", 0.6667, 0.1667, 0.267], ["H", 0.8333, 0.5, 0.267], ["H", 0.0, 0.8333, 0.267], ["H", 0.0, 0.3333, 0.267], ["Zr", 0.0238, 0.1299, 0.7422], ["O", 0.5063, 0.2001, 0.9085], ["La", 0.7438, 0.6785, 0.8625], ["O", 0.4593, 0.673, 0.8781], ["O", 0.9902, 0.5081, 0.6602], ["O", 0.0097, 0.7008, 0.9125], ["La", 0.4174, 0.369, 0.7548], ["O", 0.669, 0.3916, 0.7661], ["O", 0.8652, 0.7106, 0.779], ["O", 0.6162, 0.097, 0.8452], ["O", 0.895, 0.4403, 0.7227], ["O", 0.9218, 0.6218, 0.8413], ["O", 0.1283, 0.5243, 0.8462], ["O", 0.1706, 0.5354, 0.9112], ["O", 0.6004, 0.9749, 0.9072], ["Zr", 0.3135, 0.8223, 0.6885], ["O", 0.6356, 0.4403, 0.8315], ["O", 0.8268, 0.3426, 0.9113], ["O", 0.3224, 0.0054, 0.7088], ["O", 0.6554, 0.3257, 0.6579], ["Zr", 0.791, 0.8095, 0.7505], ["O", 0.3269, 0.1567, 0.9663], ["O", 0.0067, 0.0026, 0.658], ["O", 0.9925, 0.9998, 0.964], ["O", 0.1826, 0.2081, 0.7736], ["Zr", 0.8335, 0.5288, 0.9317], ["O", 0.3846, 0.1425, 0.793], ["La", 0.87, 0.3298, 0.8568], ["O", 0.2378, 0.3197, 0.8455], ["O", 0.6713, 0.6667, 0.7181], ["La", 0.0503, 0.0874, 0.8635], ["O", 0.1534, 0.3253, 0.9621], ["O", 0.6871, 0.8683, 0.8417], ["O", 0.2145, 0.7652, 0.7982], ["O", 0.8404, 0.6784, 0.9623], ["O", 0.6925, 0.552, 0.906], ["Zr", 0.1462, 0.7392, 0.84], ["O", 0.8154, 0.9949, 0.7224], ["Zr", 0.5088, 0.6459, 0.6893], ["O", 0.9837, 0.2888, 0.7514], ["O", 0.3512, 0.6744, 0.962], ["O", 0.3233, 0.8404, 0.8684], ["O", 0.8409, 0.6901, 0.6572], ["O", 0.2079, 0.6895, 0.7206], ["O", 0.1639, 0.349, 0.6586], ["O", 0.0205, 0.9241, 0.73], ["O", 0.8251, 0.1576, 0.6593], ["O", 0.6819, 0.0984, 0.7784], ["La", 0.5468, 0.6577, 0.9312], ["O", 0.1764, 0.1998, 0.7104], ["O", 0.361, 0.5342, 0.7202], ["Zr", 0.2604, 0.4767, 0.8756], ["O", 0.0286, 0.272, 0.8907], ["O", 0.3475, 0.5235, 0.7823], ["Zr", 0.5015, 0.1869, 0.6885], ["O", 0.3364, 0.6716, 0.6602], ["Zr", 0.3682, 0.2521, 0.9277], ["La", 0.7858, 0.5295, 0.6932], ["O", 0.4854, 0.4643, 0.9626], ["La", 0.3892, 0.7272, 0.7594], ["O", 0.4976, 0.0096, 0.9631], ["La", 0.2653, 0.7742, 0.9268], ["Zr", 0.6398, 0.1528, 0.9333], ["La", 0.1233, 0.3751, 0.8006], ["O", 0.1823, 0.0738, 0.9094], ["Zr", 0.7557, 0.003, 0.804], ["O", 0.8889, 0.398, 0.7981], ["O", 0.5087, 0.5135, 0.658], ["La", 0.4554, 0.1916, 0.8382], ["O", 0.8307, 0.1847, 0.9604], ["O", 0.5277, 0.3495, 0.7116], ["O", 0.6358, 0.8106, 0.7756], ["O", 0.9934, 0.5007, 0.9612], ["O", 0.1707, 0.8485, 0.6598], ["O", 0.6528, 0.1569, 0.7138], ["Zr", 0.0231, 0.3488, 0.933], ["Zr", 0.7946, 0.5186, 0.7999], ["Zr", 0.5389, 0.8992, 0.8665], ["O", 0.675, 0.3397, 0.9619], ["Zr", 0.0166, 0.8931, 0.9307], ["Zr", 0.7787, 0.2854, 0.7532], ["Zr", 0.1421, 0.0173, 0.6894], ["O", 0.9193, 0.1687, 0.8303], ["O", 0.1564, 0.8481, 0.9626], ["O", 0.6561, 0.8382, 0.6598], ["O", 0.8883, 0.8776, 0.8952], ["O", 0.3567, 0.4093, 0.9059], ["O", 0.5028, 0.0039, 0.66], ["La", 0.1584, 0.9555, 0.782], ["O", 0.9172, 0.9933, 0.7809], ["O", 0.5022, 0.8347, 0.7086], ["La", 0.1009, 0.4391, 0.6981], ["O", 0.1382, 0.9344, 0.8357], ["Zr", 0.6945, 0.0135, 0.6901], ["O", 0.3283, 0.157, 0.6591], ["O", 0.6689, 0.8365, 0.9632]]}, "structure_after_r2scan": {"lattice_angstrom": [[9.228, 5.328, 0.0], [-9.228, 5.328, 0.0], [0.0, 0.0, 44.096]], "sites_fractional": [["Si", 0.9979, 0.5001, 0.6232], ["Si", 0.166, 0.8342, 0.6217], ["Si", 0.0009, 0.0004, 0.6209], ["Si", 0.1663, 0.3347, 0.6222], ["Si", 0.3331, 0.6647, 0.6217], ["Si", 0.3328, 0.1667, 0.6212], ["Si", 0.5012, 0.5006, 0.6205], ["Si", 0.6672, 0.8329, 0.6215], ["Si", 0.5018, 0.0003, 0.6214], ["Si", 0.667, 0.3331, 0.6203], ["Si", 0.835, 0.6709, 0.6211], ["Si", 0.8352, 0.1671, 0.6219], ["C", 0.1666, 0.6668, 0.6085], ["C", 0.3346, 0.0001, 0.6076], ["C", 0.1674, 0.168, 0.6074], ["C", 0.3339, 0.5005, 0.6072], ["C", 0.4998, 0.8329, 0.6078], ["C", 0.4995, 0.3327, 0.6072], ["C", 0.6671, 0.6681, 0.6068], ["C", 0.8335, 0.9996, 0.6076], ["C", 0.6676, 0.166, 0.6074], ["C", 0.8332, 0.5011, 0.6075], ["C", 0.0024, 0.8352, 0.6067], ["C", 0.9991, 0.3343, 0.6078], ["Si", 0.1664, 0.6664, 0.5649], ["Si", 0.3334, 0.9998, 0.5645], ["Si", 0.1668, 0.167, 0.5646], ["Si", 0.3332, 0.5002, 0.5645], ["Si", 0.4998, 0.833, 0.5646], ["Si", 0.4996, 0.3331, 0.5643], ["Si", 0.6668, 0.6672, 0.5643], ["Si", 0.8334, 0.9998, 0.5646], ["Si", 0.6669, 0.1664, 0.5644], ["Si", 0.8335, 0.5, 0.5647], ["Si", 0.0006, 0.8336, 0.5643], ["Si", 0.9995, 0.3335, 0.5649], ["C", 0.1667, 0.5, 0.5502], ["C", 0.3333, 0.8333, 0.5502], ["C", 0.1667, 1.0, 0.5502], ["C", 0.3333, 0.3333, 0.5502], ["C", 0.5, 0.6667, 0.5502], ["C", 0.5, 0.1667, 0.5502], ["C", 0.6667, 0.5, 0.5502], ["C", 0.8333, 0.8333, 0.5502], ["C", 0.6667, 1.0, 0.5502], ["C", 0.8333, 0.3333, 0.5502], ["C", 0.0, 0.6667, 0.5502], ["C", 0.0, 0.1667, 0.5502], ["Si", 0.1667, 0.5, 0.5073], ["Si", 0.3333, 0.8333, 0.5073], ["Si", 0.1667, 1.0, 0.5073], ["Si", 0.3333, 0.3333, 0.5073], ["Si", 0.5, 0.6667, 0.5073], ["Si", 0.5, 0.1667, 0.5073], ["Si", 0.6667, 0.5, 0.5073], ["Si", 0.8333, 0.8333, 0.5073], ["Si", 0.6667, 1.0, 0.5073], ["Si", 0.8333, 0.3333, 0.5073], ["Si", 0.0, 0.6667, 0.5073], ["Si", 0.0, 0.1667, 0.5073], ["C", 0.1667, 0.6667, 0.493], ["C", 0.3333, 0.0, 0.493], ["C", 0.1667, 0.1667, 0.493], ["C", 0.3333, 0.5, 0.493], ["C", 0.5, 0.8333, 0.493], ["C", 0.5, 0.3333, 0.493], ["C", 0.6667, 0.6667, 0.493], ["C", 0.8333, 0.0, 0.493], ["C", 0.6667, 0.1667, 0.493], ["C", 0.8333, 0.5, 0.493], ["C", 0.0, 0.8333, 0.493], ["C", 0.0, 0.3333, 0.493], ["Si", 0.1667, 0.6667, 0.4502], ["Si", 0.3333, 0.0, 0.4502], ["Si", 0.1667, 0.1667, 0.4502], ["Si", 0.3333, 0.5, 0.4502], ["Si", 0.5, 0.8333, 0.4502], ["Si", 0.5, 0.3333, 0.4502], ["Si", 0.6667, 0.6667, 0.4502], ["Si", 0.8333, 0.0, 0.4502], ["Si", 0.6667, 0.1667, 0.4502], ["Si", 0.8333, 0.5, 0.4502], ["Si", 0.0, 0.8333, 0.4502], ["Si", 0.0, 0.3333, 0.4502], ["C", 1.0, 0.5, 0.436], ["C", 0.1667, 0.8333, 0.436], ["C", 0.0, 0.0, 0.436], ["C", 0.1667, 0.3333, 0.436], ["C", 0.3333, 0.6667, 0.436], ["C", 0.3333, 0.1667, 0.436], ["C", 0.5, 0.5, 0.436], ["C", 0.6667, 0.8333, 0.436], ["C", 0.5, 1.0, 0.436], ["C", 0.6667, 0.3333, 0.436], ["C", 0.8333, 0.6667, 0.436], ["C", 0.8333, 0.1667, 0.436], ["Si", 1.0, 0.5, 0.3931], ["Si", 0.1667, 0.8333, 0.3931], ["Si", 0.0, 0.0, 0.3931], ["Si", 0.1667, 0.3333, 0.3931], ["Si", 0.3333, 0.6667, 0.3931], ["Si", 0.3333, 0.1667, 0.3931], ["Si", 0.5, 0.5, 0.3931], ["Si", 0.6667, 0.8333, 0.3931], ["Si", 0.5, 1.0, 0.3931], ["Si", 0.6667, 0.3333, 0.3931], ["Si", 0.8333, 0.6667, 0.3931], ["Si", 0.8333, 0.1667, 0.3931], ["C", 0.1667, 0.6667, 0.3788], ["C", 0.3333, 0.0, 0.3788], ["C", 0.1667, 0.1667, 0.3788], ["C", 0.3333, 0.5, 0.3788], ["C", 0.5, 0.8333, 0.3788], ["C", 0.5, 0.3333, 0.3788], ["C", 0.6667, 0.6667, 0.3788], ["C", 0.8333, 0.0, 0.3788], ["C", 0.6667, 0.1667, 0.3788], ["C", 0.8333, 0.5, 0.3788], ["C", 0.0, 0.8333, 0.3788], ["C", 0.0, 0.3333, 0.3788], ["H", 0.1667, 0.6667, 0.3545], ["H", 0.3333, 0.0, 0.3545], ["H", 0.1667, 0.1667, 0.3545], ["H", 0.3333, 0.5, 0.3545], ["H", 0.5, 0.8333, 0.3545], ["H", 0.5, 0.3333, 0.3545], ["H", 0.6667, 0.6667, 0.3545], ["H", 0.8333, 0.0, 0.3545], ["H", 0.6667, 0.1667, 0.3545], ["H", 0.8333, 0.5, 0.3545], ["H", 0.0, 0.8333, 0.3545], ["H", 0.0, 0.3333, 0.3545], ["Si", 0.0001, 0.5, 0.9992], ["Si", 0.1644, 0.8356, 0.9999], ["Si", 0.9982, 0.0004, 0.0005], ["Si", 0.1655, 0.3311, 0.9999], ["Si", 0.3372, 0.6669, 0.9993], ["Si", 0.3317, 0.1635, 0.0026], ["Si", 0.4965, 0.4907, 0.9999], ["Si", 0.667, 0.8338, 0.9995], ["Si", 0.4977, 0.9984, 0.0007], ["Si", 0.6664, 0.3325, 0.9996], ["Si", 0.8329, 0.6689, 1.0], ["Si", 0.8325, 0.1668, 0.9989], ["C", 0.1674, 0.6672, 0.0126], ["C", 0.3316, 0.9969, 0.0151], ["C", 0.1652, 0.1661, 0.0148], ["C", 0.3327, 0.498, 0.0137], ["C", 0.5004, 0.8335, 0.0143], ["C", 0.5008, 0.3299, 0.0151], ["C", 0.6641, 0.6636, 0.0135], ["C", 0.8327, 0.0016, 0.0139], ["C", 0.6665, 0.1662, 0.0137], ["C", 0.8335, 0.5008, 0.0133], ["C", 0.9984, 0.8336, 0.0145], ["C", 0.999, 0.3332, 0.0136], ["Si", 0.1669, 0.6668, 0.0564], ["Si", 0.3329, 0.9988, 0.0575], ["Si", 0.166, 0.1666, 0.0573], ["Si", 0.3332, 0.4997, 0.0567], ["Si", 0.5, 0.8333, 0.0569], ["Si", 0.5007, 0.333, 0.0574], ["Si", 0.666, 0.6659, 0.0566], ["Si", 0.833, 0.0005, 0.0568], ["Si", 0.6667, 0.1665, 0.0568], ["Si", 0.8333, 0.5001, 0.0567], ["Si", 0.9996, 0.8333, 0.0572], ["Si", 0.9996, 0.3331, 0.0567], ["C", 0.1667, 0.5, 0.0713], ["C", 0.3333, 0.8333, 0.0713], ["C", 0.1667, 1.0, 0.0713], ["C", 0.3333, 0.3333, 0.0713], ["C", 0.5, 0.6667, 0.0713], ["C", 0.5, 0.1667, 0.0713], ["C", 0.6667, 0.5, 0.0713], ["C", 0.8333, 0.8333, 0.0713], ["C", 0.6667, 1.0, 0.0713], ["C", 0.8333, 0.3333, 0.0713], ["C", 0.0, 0.6667, 0.0713], ["C", 0.0, 0.1667, 0.0713], ["Si", 0.1667, 0.5, 0.1142], ["Si", 0.3333, 0.8333, 0.1142], ["Si", 0.1667, 1.0, 0.1142], ["Si", 0.3333, 0.3333, 0.1142], ["Si", 0.5, 0.6667, 0.1142], ["Si", 0.5, 0.1667, 0.1142], ["Si", 0.6667, 0.5, 0.1142], ["Si", 0.8333, 0.8333, 0.1142], ["Si", 0.6667, 1.0, 0.1142], ["Si", 0.8333, 0.3333, 0.1142], ["Si", 0.0, 0.6667, 0.1142], ["Si", 0.0, 0.1667, 0.1142], ["C", 0.1667, 0.6667, 0.1285], ["C", 0.3333, 0.0, 0.1285], ["C", 0.1667, 0.1667, 0.1285], ["C", 0.3333, 0.5, 0.1285], ["C", 0.5, 0.8333, 0.1285], ["C", 0.5, 0.3333, 0.1285], ["C", 0.6667, 0.6667, 0.1285], ["C", 0.8333, 0.0, 0.1285], ["C", 0.6667, 0.1667, 0.1285], ["C", 0.8333, 0.5, 0.1285], ["C", 0.0, 0.8333, 0.1285], ["C", 0.0, 0.3333, 0.1285], ["Si", 0.1667, 0.6667, 0.1713], ["Si", 0.3333, 0.0, 0.1713], ["Si", 0.1667, 0.1667, 0.1713], ["Si", 0.3333, 0.5, 0.1713], ["Si", 0.5, 0.8333, 0.1713], ["Si", 0.5, 0.3333, 0.1713], ["Si", 0.6667, 0.6667, 0.1713], ["Si", 0.8333, 0.0, 0.1713], ["Si", 0.6667, 0.1667, 0.1713], ["Si", 0.8333, 0.5, 0.1713], ["Si", 0.0, 0.8333, 0.1713], ["Si", 0.0, 0.3333, 0.1713], ["C", 1.0, 0.5, 0.1855], ["C", 0.1667, 0.8333, 0.1855], ["C", 0.0, 0.0, 0.1855], ["C", 0.1667, 0.3333, 0.1855], ["C", 0.3333, 0.6667, 0.1855], ["C", 0.3333, 0.1667, 0.1855], ["C", 0.5, 0.5, 0.1855], ["C", 0.6667, 0.8333, 0.1855], ["C", 0.5, 1.0, 0.1855], ["C", 0.6667, 0.3333, 0.1855], ["C", 0.8333, 0.6667, 0.1855], ["C", 0.8333, 0.1667, 0.1855], ["Si", 1.0, 0.5, 0.2284], ["Si", 0.1667, 0.8333, 0.2284], ["Si", 0.0, 0.0, 0.2284], ["Si", 0.1667, 0.3333, 0.2284], ["Si", 0.3333, 0.6667, 0.2284], ["Si", 0.3333, 0.1667, 0.2284], ["Si", 0.5, 0.5, 0.2284], ["Si", 0.6667, 0.8333, 0.2284], ["Si", 0.5, 1.0, 0.2284], ["Si", 0.6667, 0.3333, 0.2284], ["Si", 0.8333, 0.6667, 0.2284], ["Si", 0.8333, 0.1667, 0.2284], ["C", 0.1667, 0.6667, 0.2427], ["C", 0.3333, 0.0, 0.2427], ["C", 0.1667, 0.1667, 0.2427], ["C", 0.3333, 0.5, 0.2427], ["C", 0.5, 0.8333, 0.2427], ["C", 0.5, 0.3333, 0.2427], ["C", 0.6667, 0.6667, 0.2427], ["C", 0.8333, 0.0, 0.2427], ["C", 0.6667, 0.1667, 0.2427], ["C", 0.8333, 0.5, 0.2427], ["C", 0.0, 0.8333, 0.2427], ["C", 0.0, 0.3333, 0.2427], ["H", 0.1667, 0.6667, 0.267], ["H", 0.3333, 0.0, 0.267], ["H", 0.1667, 0.1667, 0.267], ["H", 0.3333, 0.5, 0.267], ["H", 0.5, 0.8333, 0.267], ["H", 0.5, 0.3333, 0.267], ["H", 0.6667, 0.6667, 0.267], ["H", 0.8333, 0.0, 0.267], ["H", 0.6667, 0.1667, 0.267], ["H", 0.8333, 0.5, 0.267], ["H", 0.0, 0.8333, 0.267], ["H", 0.0, 0.3333, 0.267], ["Zr", 0.0316, 0.1237, 0.7426], ["O", 0.5082, 0.188, 0.9085], ["La", 0.738, 0.6639, 0.8619], ["O", 0.4647, 0.6625, 0.8779], ["O", 0.9935, 0.504, 0.6603], ["O", 0.0088, 0.6911, 0.9129], ["La", 0.4238, 0.3601, 0.7544], ["O", 0.6749, 0.3801, 0.7666], ["O", 0.8766, 0.6953, 0.7743], ["O", 0.6216, 0.0904, 0.8463], ["O", 0.8998, 0.4283, 0.7228], ["O", 0.9342, 0.6399, 0.8383], ["O", 0.1339, 0.519, 0.846], ["O", 0.1756, 0.5278, 0.9113], ["O", 0.6013, 0.9633, 0.9077], ["Zr", 0.3184, 0.8194, 0.6885], ["O", 0.6482, 0.4312, 0.8318], ["O", 0.8288, 0.3347, 0.9111], ["O", 0.3279, 0.003, 0.7086], ["O", 0.6588, 0.3234, 0.6577], ["Zr", 0.8024, 0.8006, 0.7486], ["O", 0.3295, 0.1551, 0.9662], ["O", 0.0094, 0.0012, 0.6581], ["O", 0.9945, 0.9963, 0.9635], ["O", 0.1893, 0.1993, 0.7741], ["Zr", 0.8312, 0.519, 0.932], ["O", 0.3948, 0.1361, 0.7891], ["La", 0.8677, 0.3073, 0.8563], ["O", 0.245, 0.3122, 0.8454], ["O", 0.6785, 0.661, 0.7164], ["La", 0.0604, 0.0783, 0.8634], ["O", 0.1534, 0.3234, 0.9625], ["O", 0.6875, 0.8562, 0.841], ["O", 0.2299, 0.7594, 0.7974], ["O", 0.8412, 0.6748, 0.962], ["O", 0.6914, 0.5448, 0.9064], ["Zr", 0.1564, 0.7351, 0.8389], ["O", 0.8238, 0.9905, 0.722], ["Zr", 0.5145, 0.6415, 0.6887], ["O", 0.9907, 0.2811, 0.7518], ["O", 0.3509, 0.6723, 0.9621], ["O", 0.3286, 0.8308, 0.8685], ["O", 0.8401, 0.684, 0.6573], ["O", 0.2137, 0.6869, 0.7208], ["O", 0.1656, 0.3421, 0.6584], ["O", 0.0291, 0.9187, 0.7286], ["O", 0.8274, 0.1546, 0.6592], ["O", 0.6906, 0.0866, 0.7787], ["La", 0.5465, 0.6512, 0.9316], ["O", 0.1841, 0.1972, 0.711], ["O", 0.3665, 0.5303, 0.7197], ["Zr", 0.2643, 0.4684, 0.8757], ["O", 0.0314, 0.2624, 0.8906], ["O", 0.3546, 0.5126, 0.7819], ["Zr", 0.5074, 0.1825, 0.6882], ["O", 0.3379, 0.6678, 0.6601], ["Zr", 0.3688, 0.2396, 0.9268], ["La", 0.7953, 0.5238, 0.6928], ["O", 0.4878, 0.4648, 0.9631], ["La", 0.3975, 0.717, 0.7588], ["O", 0.4973, 0.0048, 0.9631], ["La", 0.2637, 0.7668, 0.9267], ["Zr", 0.6421, 0.1424, 0.9335], ["La", 0.1315, 0.3673, 0.801], ["O", 0.1844, 0.0586, 0.9094], ["Zr", 0.7636, 0.9864, 0.8028], ["O", 0.8969, 0.3903, 0.799], ["O", 0.5072, 0.5074, 0.6575], ["La", 0.4538, 0.1773, 0.8356], ["O", 0.8318, 0.18, 0.9607], ["O", 0.5381, 0.3468, 0.7113], ["O", 0.6461, 0.798, 0.7746], ["O", 0.9949, 0.4955, 0.9611], ["O", 0.174, 0.8452, 0.6598], ["O", 0.6569, 0.1496, 0.7138], ["Zr", 0.0249, 0.343, 0.9328], ["Zr", 0.8063, 0.513, 0.7994], ["Zr", 0.5431, 0.8903, 0.8667], ["O", 0.6752, 0.3347, 0.9616], ["Zr", 0.0112, 0.8812, 0.9309], ["Zr", 0.7823, 0.2746, 0.7531], ["Zr", 0.1488, 0.0162, 0.6884], ["O", 0.9265, 0.154, 0.8298], ["O", 0.1573, 0.8437, 0.9624], ["O", 0.6583, 0.8334, 0.6594], ["O", 0.8922, 0.8697, 0.894], ["O", 0.3563, 0.3974, 0.9059], ["O", 0.5057, 0.0004, 0.6599], ["La", 0.1697, 0.9452, 0.7796], ["O", 0.9271, 0.9786, 0.7804], ["O", 0.5073, 0.8303, 0.7082], ["La", 0.1082, 0.4345, 0.6977], ["O", 0.1713, 0.9456, 0.8339], ["Zr", 0.7016, 0.0084, 0.6899], ["O", 0.3335, 0.1562, 0.659], ["O", 0.6693, 0.8325, 0.9631]]}, "definitions": "The barrier for holes is the channel's valence edge less the insulator's, and that for electrons is the insulator's conduction edge less the channel's. By our own rule, the glass's valence edge passes over one filled level for every 20 anions, which in oxides usually puts it 0.2 to 0.7 eV under the highest, and with nitrogen can put it further. Its conduction edge passes over up to as many empty levels that are spread over fewer than ten atoms.", "run_times": ["r²SCAN and HSE06 on the channel's crystal (8 atoms): 8 s on 16 vCPUs (Intel Xeon).", "melt, quench and vibrations of the glass with PET-MAD, 6 runs (98 atoms): 708 to 824 s each on 4 vCPUs (Intel Xeon).", "r²SCAN relaxation of the glass in the DFT code, 6 runs (98 atoms): 171 to 575 s each on 16 vCPUs (AMD EPYC, Intel Xeon).", "levels of the glass in the DFT code, once with HSE06 and twice with dielectric-dependent PBE0, 6 runs (98 atoms): 228 to 655 s each on 16 vCPUs (AMD EPYC, Intel Xeon).", "melt and quench of the insulator on the channel with PET-MAD, 10 runs (264 atoms): 889 to 1,684 s each on 16 vCPUs (AMD EPYC, Intel Xeon).", "r²SCAN relaxation of the stack in the DFT code, 10 runs (360 atoms): 170 to 428 s each on 16 vCPUs (AMD EPYC, Intel Xeon)."]}